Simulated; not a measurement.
{"formula": "Rb3Tl3CoF8", "space_group": "R-3m", "property": "refractive index and optical absorption", "method": {"name": "r²SCAN+U by independent particles, moved to HSE06's gap, without excitons, local fields, phonons or spin–orbit coupling", "program": "dft", "known_error": "We have no test on magnets, and in our tests on 54 other crystals with direct gaps over 1.2 eV, it missed the refractive index measured below the gap by 3% on average."}, "notes": ["In a magnet one shift for all transitions is crude, and those within an ion's own shell, which colour many such crystals, are missing. If p, d or f levels of Tl form a band edge, spin–orbit coupling mixes them, which can brighten a weak or forbidden transition, though not one that parity forbids, and can shrink the spread between polarisations.", "Spin–orbit coupling, which is left out, narrows the band gap by an estimated 0.15 eV, and may move the onsets by as much.", "The onsets share the error of HSE06's gap. In our tests on 44 magnetic insulators of 3d metals, HSE06 missed the measured gap, mostly an edge of absorption, by 0.7 eV on average, and was usually too wide.", "Coordinates of k are in the reciprocal axes of the conventional cell.", "The remaining notes are on the crystal's structure and ground state.", "In our tests on five chlorides and bromides, the gap in r²SCAN with a U was up to 1.5 eV too narrow. We have tested no fluoride, whose gap may be several eV too narrow.", "With spin–orbit coupling a gap in r²SCAN+U is usually too narrow, so it needn't be nearer the real one than the gap without.", "r²SCAN+U can choose the wrong magnetic order, or give one to a crystal that really has none."], "caution": "The crystal's structure or ground state is in some doubt; see the notes after the results.", "values": {"refractive_index_at_long_wavelengths": 1.66, "electronic_permittivity": 2.75, "refractive_index_at_589_nm": 1.69, "refractive_index_at_589_nm_by_polarisation": {"across c": 1.7, "along c": 1.68}, "birefringence_at_long_wavelengths": 0.01, "birefringence_at_589_nm": 0.017, "abbe_number": 27, "onset_of_direct_absorption_at_1_per_μm_eV": 3.77, "onset_above_band_gap_eV": 0.08, "onset_of_direct_absorption_at_10_per_μm_eV": 4.79, "direct_absorption_at_589_nm_per_μm": 0, "efficiency_of_an_ideal_solar_cell_0.5_μm_thick_by_direct_absorption_percent": 0.3}, "structure": {"cell": {"a": 7.734, "c": 18.827}, "sites": [["Rb", "9d", 0.5, 0, 0.5], ["Tl", "9e", 0.5, 0, 0], ["Co", "3b", 0, 0, 0.5], ["F", "6c", 0, 0, 0.2503], ["F", "18h", 0.1275, 0.8725, 0.5639]], "relaxed_in": "r²SCAN+U (U = 2.3 eV on Co)", "starting_structure": "a calculated one from the Alexandria database"}, "ground_state": {"method": "r²SCAN+U", "program": "dft", "energy_above_hull_meV_per_atom": 71, "magnetic_order": "ferromagnetic", "kind_of_order_is_decided_in_this_method": false}, "notes_on_the_results": {"notes": ["Every transition is moved up by 0.69 eV, which makes the least direct gap 3.75 eV, as in HSE06. The band gap in HSE06 is 3.69 eV, and without phonons nothing is absorbed between the two.", "The transition across r²SCAN+U's least direct gap, at the zone-boundary point k = (0.5, 0, 0.5), is weak: its Kane energy 2|p|²/m is 0.12 eV, as a mean over polarisations (0.18 across c and 0.00 along c). The first transition at that point whose mean Kane energy is 1 eV or more lies 2.52 eV higher.", "Some polarisation reaches 1 per μm at 3.76 eV, and at 3.85 eV all of them do, a spread of 0.09 eV. By axis, it is first reached at 3.76 eV across c and 3.85 eV along c.", "Up to 11 eV, the mean ε₂, smoothed by 0.1 eV, has peaks of 1.5 at 5.0 eV, 3.3 at 7.6 eV and 2.0 at 9.5 eV.", "The remaining notes are on the crystal's structure and ground state.", "The magnetic order is undecided, since the lowest states are too close to rank with confidence. The spins lie 7.7 Å or more apart and hardly couple, so they would be paramagnetic at all but the lowest temperatures.", "The gap depends on the order: in r²SCAN+U and on the same k-points, another state, with opposed spins and no net moment, has a gap that is 0.09 eV wider."]}, "run_times": {"this_property": ["HSE06 single point with band energies (15 atoms, 16 k-points, bands at 2 k-points, spin-polarised): 67 s on 16 vCPUs (Intel Xeon).", "r²SCAN+U single point with independent-particle optics (15 atoms, 128 k-points, 138 bands, k·p interpolation between the k-points, spin-polarised): 56 s on 16 vCPUs (Intel Xeon).", "r²SCAN+U single point with independent-particle optics (15 atoms, 128 k-points, 1 k-point for the optics, 34 empty bands, spin-polarised): 24 s on 16 vCPUs (Intel Xeon).", "Together these used 39 vCPU-minutes."]}}